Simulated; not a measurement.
{"formula": "Ca4MgAu5", "space_group": "P4/mmm", "property": "optical response and colour of a metal", "method": {"name": "r²SCAN", "program": "dft", "known_error": "In our tests on 21 metals, its reflectance near 633 nm missed the measured one by 4 percentage points in the median, but by 19 to 28 in copper, TiN and AuAl₂, and in an earlier test by 38 in VN."}, "notes": ["The spectrum is that of independent particles, without local fields or spin–orbit coupling. The free electrons' damping isn't calculated, but taken as 0.1 eV. The transitions between bands are smeared by 0.1 eV, and their lifetimes, which would smooth peaks and dips, are left out.", "A reflectance is a flat surface's at normal incidence, and the colour is that of its mirror reflection in daylight. They and ε are means over polarisations. The film is free-standing and has that mean ε, and the sunlight is AM1.5G. The sphere is far smaller than the wavelength, and a value for a range is a mean over photon energy.", "r²SCAN puts the filled d bands of Au too high, so any transitions from them begin too low, in a true metal by some tenths of an eV.", "The lowest plasmon is taken as the first energy at which ε₁ rises through zero with an ε₂ under 2, or under 5 if that zero is sharp. The strongest peak of energy loss can lie far higher. Over 8 eV ε₁ often grazes zero, so the plasmon can be many eV wide, and another zero could have counted. Its energy hasn't been tested against measurement."], "values": {"unscreened_plasma_energy_of_free_electrons_eV": 6.39, "least_unscreened_plasma_energy_over_polarisations_eV": 6.2, "polarisation_of_plasmon_and_onset": "none, as they are those of the mean ε", "lowest_plasmon_eV": 10.64, "interband_onset_eV": null, "reflectance_percent": {"450 nm": 56, "550 nm": 61, "633 nm": 59, "650 nm": 58}, "permittivity_at_633_nm": {"ε1": -6.5, "ε2": 10}, "interband_ε2": {"0.5 eV": 27, "0.75 eV": 14, "1 eV": 9.2, "1.25 eV": 8.6, "1.5 eV": 5.8, "2 eV": 9.7, "3 eV": 4.8, "5 eV": 5.0}, "plasmonic_quality_−ε1/ε2_at_633_nm": 0.63, "colour_CIELAB": {"L*": 82, "a*": -2, "b*": 3, "C*": 4}, "sunlight_absorbed_by_an_opaque_piece_percent": 27, "daylight_through_a_10_nm_film_percent": 41, "width_of_hyperbolic_range_eV": 0.0, "absorption_of_a_small_sphere_in_water_um2_per_um3": {"400 to 700 nm": 36, "700 to 1350 nm": 5.1}, "mean_interband_ε2_from_800_to_2500_nm": 11}, "structure": {"cell": {"a": 3.535, "c": 17.823}, "sites": [["Ca", "2g", 0, 0, 0.1887], ["Ca", "2g", 0, 0, 0.3964], ["Mg", "1a", 0, 0, 0], ["Au", "1d", 0.5, 0.5, 0.5], ["Au", "2h", 0.5, 0.5, 0.0824], ["Au", "2h", 0.5, 0.5, 0.2931]], "relaxed_in": "r²SCAN", "starting_structure": "a calculated one from the Alexandria database"}, "ground_state": {"method": "r²SCAN", "program": "dft", "energy_above_hull_meV_per_atom": 40, "magnetic_order": "none"}, "notes_on_the_results": {"notes": ["The free electrons' plasma energy is 6.39 eV (6.5 across c and 6.2 along c). The mean ε₁ first rises through zero at 4.42 eV, but with an ε₂ of 3.1 that is too damped to count as a plasmon. With such a loss a zero counts only if its width is under a fifth of its energy, and this one's width is 1.31 eV. The lowest zero that is sharp, or has little loss, is the plasmon at 10.64 eV.", "Up to 8 eV, the mean ε₂ of the transitions between bands has local peaks of 9.7 at 2.0 eV, 5.1 at 5.0 eV and 4.2 at 7.6 eV. It is already over 1 at 0.3 eV, the lowest energy that is looked at, so no onset is given. A clear window, in which it stays under 1 just above the plasmon, is looked for only where the plasmon lies under 5 eV.", "At 633 nm, depending on the polarisation, it reflects 57% across c and 63% along c, a contrast of 5 points by the unrounded values.", "Between 0.5 and 5 eV, a small sphere of it in water absorbs with its most prominent peak at 3.30 eV, where its cross-section for each volume is 85 μm² per μm³ and ε is −2.3 + 3.0i for the polarisation that absorbs most. The sphere's plasmon needs ε₁ near −3.5 and a small ε₂.", "From 5.09 eV to 5.49 eV, ε₁ is negative for one polarisation and positive for another, and that is the widest of several such stretches. But to count as hyperbolic it has to be larger in size than ε₂ in both, and no such range is 0.05 eV wide. Within that stretch it comes nearest at 5.29 eV, where ε is −0.37 + 4.1i across c and 0.41 + 4.7i along c."]}, "run_times": {"this_property": ["r²SCAN single point with independent-particle optics (10 atoms, 288 k-points, 159 bands, k·p interpolation between the k-points): 1.9 min on 4 vCPUs (AMD EPYC)."]}}